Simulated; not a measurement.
{"material": "Sb on AlAs(110)", "family": "semiconductors under one contact", "design": {"semiconductor": "AlAs", "face": "(110)", "contact": "Sb"}, "name": "Sb on AlAs(110)", "semiconductor": "AlAs", "semiconductor_face": "(110)", "contact": "Sb", "contact_structure": "arsenic type", "contact_space_group": "R-3m", "spin": "none, so any magnetic order is left out", "terminating_element": null, "segregated_element": null, "method": "Periodic cells of alternating semiconductor and contact, each with two interfaces and its own orientation of the contact, which takes the strain. The learned potential PET-MAD chose each cell's endings and arrangement. Our DFT code then relaxed all but the semiconductor's middle in r²SCAN (PAW, 480 eV). A barrier joins r²SCAN's Fermi level to the bulk's HSE06 band edges through the electrostatic potential in that middle, with spin–orbit coupling in the valence edge. It and the interface energy are means of the cell's two interfaces. The interface energy is against the bulk semiconductor and the strained contact, whose strain energy is the learned potential's, at the chemical potentials given, which are in the middle of any range that is left free, and against the pure element for any added atoms. That with no reservoir has each cell at the potentials that favour it least, of those that the two crystals allow. A relaxation has settled once its forces are under 0.12 eV/Å and the next step promises under 0.03 eV, or once they are under 0.35 eV/Å and two steps have gained under 0.03 eV.", "check_against_measurements": {"summary": "The calculated electron barriers were compared with 84 published values, for cleanly laid metals and a few silicides on 16 semiconductors, and their difference between two semiconductors under one contact was 0.42 eV off (root mean square), or 0.38 eV without two partly finished cases. Diamond, SiC, GaN and ZnO were then set aside, as their barriers had been 0.6 to 1.2 eV off in separate checks of changing the contact, and on the other eleven it was 0.30 eV off, against 0.58 eV for predicting none, with barriers that were 0.16 eV too low on average, and nearly 0.4 eV on ZnS, ZnTe and CdTe. The difference between two contacts on one III–V crystal was worse than predicting none, and so was that between two nitrides or other such compounds on Si or Ge. On Ge, counting a later comparison, six of the seven contacts that were calculated under 0.35 eV measure 0.49 to 0.60. The ordered alloys, InAs, GaSb, AlSb, AlP, BP, BAs, BeTe, CdSe, the polar faces of CdS, compound contacts on any of these but Si and Ge, hole barriers, interface energies and the effect of changing the face are unchecked.", "properties": {"electron barrier": {"bar": "missed, with an error in a change of 0.42 eV, against a bar of 0.40 and 1.50 for predicting no change, once two partly finished cases are counted", "least_change_taken_as_resolved": "0.45 eV"}}, "failed": {"a barrier's change between two contacts on one III–V crystal": "an error in a change of 0.22 eV, against a bar of 0.40 and 0.17 for predicting no change", "a barrier's change between two nitrides or other such compounds on Si or Ge": "an error in a change of 0.36 eV, against a bar of 0.40 and 0.26 for predicting no change"}}, "notes": ["arsenic's chemical potential is against its layers as r²SCAN relaxed them, which lie much further apart than in grey arsenic", "every interface is clean and at 0 K; the search lets the outer 3 to 4 Å of each crystal mix, which for a reactive metal can take up most or all of the contact, as that may be only 11 Å thick", "the search is short and can miss the lowest arrangement, and the barriers have no image lowering or band bending", "the k-mesh is shifted to leave out the zone's centre, so states at a band's very edge aren't sampled; a negative barrier means that the Fermi level lies in the band, and its size is rough", "VASP supplied the band edges' small steps from the k-mesh to the true extrema, and the spin–orbit shift"], "electron_barrier_eV": 0.83, "hole_barrier_eV": 1.16, "hse06_band_gap_eV": 1.99, "interface_energy_J_per_m2": 0.66, "interface_energy_with_no_reservoir_J_per_m2": 0.69, "values_are": "means over the cells", "cells_without_a_result": 0, "barrier_standard_error_eV": 0.07, "barrier_standard_error_is": "from the 0.14 eV by which such a contact's cells usually scatter", "chemical_potentials_against_the_elements_eV": {"Al": -0.63, "As": -0.63, "Sb": 0.0}, "cells": [{"contact_face": "(10-11)", "contact_strains_percent": [6.3, -2.8], "area_angstrom2": 91.1, "formula": "Al52As52Sb37", "electron_barrier_eV": 0.68, "hole_barrier_eV": 1.31, "interface_energy_J_per_m2": 0.61, "rough_electron_barriers_at_the_semiconductors_upper_and_lower_faces_from_the_field_in_its_middle_eV": [0.5, 0.87], "k_mesh": [4, 2, 1], "largest_force_eV_per_angstrom": 0.071, "relaxation_settled": true, "thickest_mixed_layer_angstrom": 0.0, "contact_atoms": 37, "contact_atoms_over_3.6_angstrom_from_the_semiconductors": 21, "structure_from_the_learned_potential": {"lattice_angstrom": [[-8.028, 0.0, 0.0], [-4.014, -11.353, 0.0], [-0.488, 2.819, 41.118]], "species": ["Sb", "Sb", "Sb", "Sb", "Sb", "Sb", "Sb", "Sb", "Al", "Al", "Al", "Al", "As", "As", "As", "As", "As", "As", "As", "As", "Al", "Al", "Al", "Al", "Al", "Al", "Al", "Al", "As", "As", "As", "As", "Al", "As", "Al", "As", "Al", "As", "Al", "As", "Al", "As", "Al", "As", "Al", "As", "Al", "As", "Al", "As", "Al", "As", "Al", "As", "Al", "As", "Al", "As", "Al", "As", "Al", "As", "Al", "As", "Al", "As", "Al", "As", "Al", "As", "Al", "As", "Al", "As", "Al", "As", "Al", "As", "Al", "As", "Al", "As", "Al", "As", "Al", "As", "Al", "As", "As", "As", "As", "As", "Al", "Al", "Al", "Al", "Al", "Al", "Al", "Al", "As", "As", "As", "As", "As", "Al", "As", "As", "As", "Al", "Al", "Al", "Sb", "Sb", "Sb", "Sb", "Sb", "Sb", "Sb", "Sb", "Sb", "Sb", "Sb", "Sb", "Sb", "Sb", "Sb", "Sb", "Sb", "Sb", "Sb", "Sb", "Sb", "Sb", "Sb", "Sb", "Sb", "Sb", "Sb", "Sb", "Sb"], "cartesian_positions_angstrom": [[-2.019, -4.036, -14.504], [-6.008, -9.67, -14.517], [-5.955, -4.015, -14.474], [-10.031, -9.66, -14.512], [-8.015, -0.332, -14.535], [-7.995, -5.987, -14.498], [-4.001, -6.074, -14.397], [-4.015, -0.316, -14.46], [-1.992, -2.866, -12.073], [-6.013, -2.861, -12.05], [-6.016, -8.544, -12.055], [-10.03, -8.55, -12.056], [-8.018, -1.431, -12.031], [-8.022, -7.102, -12.039], [-4.006, -7.125, -11.935], [-4.001, -1.424, -12.008], [-2.001, -4.253, -10.047], [-6.014, -9.941, -10.042], [-10.029, -9.943, -10.041], [-6.017, -4.255, -10.035], [-8.022, -0.003, -10.038], [-8.024, -5.662, -10.04], [-4.009, -5.654, -9.989], [-4.006, 0.015, -10.019], [-2.001, -2.839, -8.025], [-10.028, -8.518, -8.025], [-6.021, -8.516, -8.026], [-6.022, -2.835, -8.02], [-8.026, -1.42, -8.032], [-8.025, -7.096, -8.043], [-4.01, -7.107, -8.018], [-4.01, -1.427, -8.032], [-8.028, -5.676, -6.021], [-10.034, -9.934, -6.021], [-4.014, -5.676, -6.021], [-6.021, -9.934, -6.021], [-4.014, 0.0, -6.021], [-6.021, -4.257, -6.021], [0.0, 0.0, -6.021], [-2.007, -4.257, -6.021], [-6.021, -2.838, -4.014], [-8.028, -7.095, -4.014], [-2.007, -2.838, -4.014], [-4.014, -7.095, -4.014], [-6.021, -8.514, -4.014], [-4.014, -1.419, -4.014], [-10.034, -8.514, -4.014], [-8.028, -1.419, -4.014], [-4.014, 0.0, -2.007], [-6.021, -4.257, -2.007], [0.0, 0.0, -2.007], [-2.007, -4.257, -2.007], [-4.014, -5.676, -2.007], [-6.021, -9.934, -2.007], [-8.028, -5.676, -2.007], [-10.034, -9.934, -2.007], [-6.021, -8.514, 0.0], [-4.014, -1.419, 0.0], [-10.034, -8.514, 0.0], [-8.028, -1.419, 0.0], [-2.007, -2.838, 0.0], [-4.014, -7.095, 0.0], [-6.021, -2.838, 0.0], [-8.028, -7.095, 0.0], [-4.014, -5.676, 2.007], [-6.021, -9.934, 2.007], [-8.028, -5.676, 2.007], [-10.034, -9.934, 2.007], [0.0, 0.0, 2.007], [-2.007, -4.257, 2.007], [-4.014, 0.0, 2.007], [-6.021, -4.257, 2.007], [-2.007, -2.838, 4.014], [-4.014, -7.095, 4.014], [-6.021, -2.838, 4.014], [-8.028, -7.095, 4.014], [-10.034, -8.514, 4.014], [-8.028, -1.419, 4.014], [-6.021, -8.514, 4.014], [-4.014, -1.419, 4.014], [0.0, 0.0, 6.021], [-2.007, -4.257, 6.021], [-4.014, 0.0, 6.021], [-6.021, -4.257, 6.021], [-8.028, -5.676, 6.021], [-10.034, -9.934, 6.021], [-4.014, -5.676, 6.021], [-6.021, -9.934, 6.021], [-8.032, -1.427, 8.034], [-8.029, -7.106, 8.03], [-4.017, -7.102, 8.041], [-4.014, -1.422, 8.043], [-10.038, -8.511, 8.006], [-6.022, -2.838, 8.02], [-6.022, -8.513, 8.018], [-2.012, -2.845, 8.027], [-8.044, 0.018, 10.009], [-8.03, -5.672, 10.012], [-4.032, -5.666, 10.029], [-4.002, 0.019, 10.027], [-10.038, -9.94, 10.02], [-2.016, -4.283, 10.039], [-6.031, -4.26, 10.037], [-6.021, -9.92, 10.05], [-8.043, -1.462, 11.969], [-10.054, -8.447, 11.943], [-3.992, -1.466, 11.996], [-8.013, -7.103, 12.016], [-4.055, -7.084, 12.054], [-6.019, -2.881, 12.056], [-1.995, -2.929, 12.068], [-6.035, -8.577, 12.097], [-10.111, -9.989, 14.178], [-8.185, -0.521, 14.47], [-3.958, -0.476, 14.482], [-7.959, -6.002, 14.483], [-4.02, -5.951, 14.508], [-6.013, -3.935, 14.503], [-1.958, -4.016, 14.536], [-6.056, -9.721, 14.543], [-9.807, -8.268, 16.428], [-8.25, -5.859, 18.235], [-4.147, -3.769, 18.156], [-8.172, -1.484, 18.198], [-8.476, -10.282, 18.107], [-4.149, -8.272, 18.206], [-10.977, -10.539, 19.682], [-7.2, -8.159, 19.663], [-2.857, -5.978, 19.626], [-6.764, -3.66, 19.633], [-2.688, -1.699, 19.638], [-5.554, -5.976, 21.834], [-1.59, -3.582, 21.761], [-5.578, -1.398, 21.774], [-5.542, -10.479, 21.797], [-9.415, -8.219, 21.823], [-8.184, -10.534, 23.232], [-4.235, -8.248, 23.203], [-8.145, -5.984, 23.285], [-4.214, -3.644, 23.174], [-8.215, -1.395, 23.216]]}, "structure_relaxed_in_r2scan": {"lattice_angstrom": [[-8.028, 0.0, 0.0], [-4.014, -11.353, 0.0], [-0.336, 2.845, 41.111]], "species": ["Sb", "Sb", "Sb", "Sb", "Sb", "Sb", "Sb", "Sb", "Al", "Al", "Al", "Al", "As", "As", "As", "As", "As", "As", "As", "As", "Al", "Al", "Al", "Al", "Al", "Al", "Al", "Al", "As", "As", "As", "As", "Al", "As", "Al", "As", "Al", "As", "Al", "As", "Al", "As", "Al", "As", "Al", "As", "Al", "As", "Al", "As", "Al", "As", "Al", "As", "Al", "As", "Al", "As", "Al", "As", "Al", "As", "Al", "As", "Al", "As", "Al", "As", "Al", "As", "Al", "As", "Al", "As", "Al", "As", "Al", "As", "Al", "As", "Al", "As", "Al", "As", "Al", "As", "Al", "As", "As", "As", "As", "As", "Al", "Al", "Al", "Al", "Al", "Al", "Al", "Al", "As", "As", "As", "As", "As", "Al", "As", "As", "As", "Al", "Al", "Al", "Sb", "Sb", "Sb", "Sb", "Sb", "Sb", "Sb", "Sb", "Sb", "Sb", "Sb", "Sb", "Sb", "Sb", "Sb", "Sb", "Sb", "Sb", "Sb", "Sb", "Sb", "Sb", "Sb", "Sb", "Sb", "Sb", "Sb", "Sb", "Sb"], "cartesian_positions_angstrom": [[-2.023, -4.037, -14.513], [-5.987, -9.68, -14.519], [-5.964, -4.012, -14.496], [-10.035, -9.668, -14.535], [-8.008, -0.338, -14.536], [-7.995, -5.98, -14.486], [-4.008, -6.054, -14.408], [-4.002, -0.296, -14.452], [-1.992, -2.874, -12.082], [-6.011, -2.869, -12.068], [-6.007, -8.562, -12.069], [-10.027, -8.559, -12.078], [-8.017, -1.433, -12.025], [-8.015, -7.11, -12.034], [-4.003, -7.128, -11.944], [-4.0, -1.427, -12.007], [-2.0, -4.25, -10.041], [-6.014, -9.935, -10.032], [-10.027, -9.937, -10.04], [-6.014, -4.252, -10.034], [-8.022, 0.002, -10.043], [-8.022, -5.662, -10.046], [-4.006, -5.656, -10.002], [-4.005, 0.014, -10.026], [-2.0, -2.835, -8.034], [-10.029, -8.514, -8.036], [-6.019, -8.512, -8.032], [-6.021, -2.834, -8.031], [-8.024, -1.414, -8.027], [-8.025, -7.091, -8.035], [-4.009, -7.098, -8.014], [-4.01, -1.422, -8.025], [-8.028, -5.676, -6.021], [-10.034, -9.934, -6.021], [-4.014, -5.676, -6.021], [-6.021, -9.934, -6.021], [-4.014, 0.0, -6.021], [-6.021, -4.257, -6.021], [0.0, 0.0, -6.021], [-2.007, -4.257, -6.021], [-6.021, -2.838, -4.014], [-8.028, -7.095, -4.014], [-2.007, -2.838, -4.014], [-4.014, -7.095, -4.014], [-6.021, -8.514, -4.014], [-4.014, -1.419, -4.014], [-10.034, -8.514, -4.014], [-8.028, -1.419, -4.014], [-4.014, 0.0, -2.007], [-6.021, -4.257, -2.007], [0.0, 0.0, -2.007], [-2.007, -4.257, -2.007], [-4.014, -5.676, -2.007], [-6.021, -9.934, -2.007], [-8.028, -5.676, -2.007], [-10.034, -9.934, -2.007], [-6.021, -8.514, 0.0], [-4.014, -1.419, 0.0], [-10.034, -8.514, 0.0], [-8.028, -1.419, 0.0], [-2.007, -2.838, 0.0], [-4.014, -7.095, 0.0], [-6.021, -2.838, 0.0], [-8.028, -7.095, 0.0], [-4.014, -5.676, 2.007], [-6.021, -9.934, 2.007], [-8.028, -5.676, 2.007], [-10.034, -9.934, 2.007], [0.0, 0.0, 2.007], [-2.007, -4.257, 2.007], [-4.014, 0.0, 2.007], [-6.021, -4.257, 2.007], [-2.007, -2.838, 4.014], [-4.014, -7.095, 4.014], [-6.021, -2.838, 4.014], [-8.028, -7.095, 4.014], [-10.034, -8.514, 4.014], [-8.028, -1.419, 4.014], [-6.021, -8.514, 4.014], [-4.014, -1.419, 4.014], [0.0, 0.0, 6.021], [-2.007, -4.257, 6.021], [-4.014, 0.0, 6.021], [-6.021, -4.257, 6.021], [-8.028, -5.676, 6.021], [-10.034, -9.934, 6.021], [-4.014, -5.676, 6.021], [-6.021, -9.934, 6.021], [-8.032, -1.422, 8.03], [-8.029, -7.096, 8.029], [-4.019, -7.097, 8.036], [-4.016, -1.415, 8.043], [-10.037, -8.51, 8.02], [-6.022, -2.839, 8.033], [-6.024, -8.512, 8.028], [-2.013, -2.843, 8.035], [-8.045, 0.021, 10.02], [-8.031, -5.679, 10.038], [-4.031, -5.675, 10.045], [-4.003, 0.021, 10.046], [-10.04, -9.932, 10.027], [-2.017, -4.285, 10.03], [-6.03, -4.261, 10.04], [-6.022, -9.913, 10.051], [-8.052, -1.476, 11.956], [-10.054, -8.473, 11.993], [-3.994, -1.466, 12.005], [-8.018, -7.108, 12.041], [-4.053, -7.09, 12.068], [-6.021, -2.881, 12.075], [-2.004, -2.947, 12.081], [-6.037, -8.581, 12.12], [-10.115, -10.021, 14.207], [-8.217, -0.555, 14.463], [-3.94, -0.505, 14.512], [-7.935, -5.999, 14.52], [-4.05, -5.953, 14.525], [-6.016, -3.881, 14.529], [-1.962, -4.029, 14.552], [-6.059, -9.727, 14.566], [-9.715, -8.268, 16.363], [-8.241, -5.849, 18.206], [-4.135, -3.774, 18.118], [-8.157, -1.49, 18.15], [-8.454, -10.32, 18.084], [-4.135, -8.256, 18.059], [-11.002, -10.526, 19.602], [-7.179, -8.174, 19.59], [-2.865, -6.012, 19.568], [-6.756, -3.666, 19.626], [-2.711, -1.656, 19.535], [-5.572, -5.944, 21.853], [-1.601, -3.558, 21.75], [-5.613, -1.404, 21.781], [-5.549, -10.473, 21.82], [-9.39, -8.204, 21.786], [-8.223, -10.554, 23.228], [-4.225, -8.242, 23.199], [-8.194, -5.961, 23.255], [-4.25, -3.626, 23.203], [-8.245, -1.394, 23.241]]}}, {"contact_face": "(0001)", "contact_strains_percent": [6.8, 4.6], "area_angstrom2": 91.1, "formula": "Al52As52Sb36", "electron_barrier_eV": 0.86, "hole_barrier_eV": 1.13, "interface_energy_J_per_m2": 0.46, "k_mesh": [4, 2, 1], "largest_force_eV_per_angstrom": 0.067, "relaxation_settled": true, "thickest_mixed_layer_angstrom": 0.0, "contact_atoms": 36, "contact_atoms_over_3.6_angstrom_from_the_semiconductors": 20, "structure_from_the_learned_potential": {"lattice_angstrom": [[-8.028, 0.0, 0.0], [-4.014, -11.353, 0.0], [-3.944, -4.018, 40.988]], "species": ["Sb", "Sb", "Sb", "Sb", "Sb", "Sb", "Sb", "Sb", "Al", "Al", "Al", "Al", "As", "As", "As", "As", "As", "As", "As", "As", "Al", "Al", "Al", "Al", "Al", "Al", "Al", "Al", "As", "As", "As", "As", "Al", "As", "Al", "As", "Al", "As", "Al", "As", "Al", "As", "Al", "As", "Al", "As", "Al", "As", "Al", "As", "Al", "As", "Al", "As", "Al", "As", "Al", "As", "Al", "As", "Al", "As", "Al", "As", "Al", "As", "Al", "As", "Al", "As", "Al", "As", "Al", "As", "Al", "As", "Al", "As", "Al", "As", "Al", "As", "Al", "As", "Al", "As", "Al", "As", "As", "As", "As", "As", "Al", "Al", "Al", "Al", "Al", "Al", "Al", "Al", "As", "As", "As", "As", "As", "As", "As", "As", "Al", "Al", "Al", "Al", "Sb", "Sb", "Sb", "Sb", "Sb", "Sb", "Sb", "Sb", "Sb", "Sb", "Sb", "Sb", "Sb", "Sb", "Sb", "Sb", "Sb", "Sb", "Sb", "Sb", "Sb", "Sb", "Sb", "Sb", "Sb", "Sb", "Sb", "Sb"], "cartesian_positions_angstrom": [[-5.972, -9.703, -14.51], [-6.015, -4.002, -14.491], [-10.059, -9.686, -14.496], [-1.981, -3.995, -14.502], [-8.016, -6.016, -14.496], [-4.013, -0.306, -14.493], [-3.999, -5.995, -14.448], [-8.008, -0.39, -14.438], [-6.012, -8.547, -12.072], [-10.028, -8.546, -12.06], [-6.015, -2.87, -12.053], [-1.996, -2.867, -12.058], [-8.018, -7.114, -12.019], [-4.006, -1.424, -12.037], [-4.005, -7.103, -11.997], [-8.018, -1.44, -11.961], [-6.015, -9.931, -10.045], [-2.002, -4.263, -10.042], [-10.03, -9.934, -10.039], [-6.016, -4.263, -10.037], [-8.023, -5.673, -10.034], [-4.008, 0.016, -10.042], [-4.01, -5.661, -10.017], [-8.024, 0.016, -10.002], [-6.022, -8.516, -8.025], [-6.016, -2.839, -8.023], [-2.007, -2.841, -8.025], [-10.028, -8.515, -8.023], [-4.01, -1.419, -8.043], [-8.025, -7.096, -8.033], [-4.011, -7.104, -8.03], [-8.025, -1.427, -8.021], [-8.028, -5.676, -6.021], [-10.034, -9.934, -6.021], [-4.014, -5.676, -6.021], [-6.021, -9.934, -6.021], [-4.014, 0.0, -6.021], [-6.021, -4.257, -6.021], [0.0, 0.0, -6.021], [-2.007, -4.257, -6.021], [-6.021, -2.838, -4.014], [-8.028, -7.095, -4.014], [-2.007, -2.838, -4.014], [-4.014, -7.095, -4.014], [-6.021, -8.514, -4.014], [-4.014, -1.419, -4.014], [-10.034, -8.514, -4.014], [-8.028, -1.419, -4.014], [-4.014, 0.0, -2.007], [-6.021, -4.257, -2.007], [0.0, 0.0, -2.007], [-2.007, -4.257, -2.007], [-4.014, -5.676, -2.007], [-6.021, -9.934, -2.007], [-8.028, -5.676, -2.007], [-10.034, -9.934, -2.007], [-6.021, -8.514, 0.0], [-4.014, -1.419, 0.0], [-10.034, -8.514, 0.0], [-8.028, -1.419, 0.0], [-2.007, -2.838, 0.0], [-4.014, -7.095, 0.0], [-6.021, -2.838, 0.0], [-8.028, -7.095, 0.0], [-4.014, -5.676, 2.007], [-6.021, -9.934, 2.007], [-8.028, -5.676, 2.007], [-10.034, -9.934, 2.007], [0.0, 0.0, 2.007], [-2.007, -4.257, 2.007], [-4.014, 0.0, 2.007], [-6.021, -4.257, 2.007], [-2.007, -2.838, 4.014], [-4.014, -7.095, 4.014], [-6.021, -2.838, 4.014], [-8.028, -7.095, 4.014], [-10.034, -8.514, 4.014], [-8.028, -1.419, 4.014], [-6.021, -8.514, 4.014], [-4.014, -1.419, 4.014], [0.0, 0.0, 6.021], [-2.007, -4.257, 6.021], [-4.014, 0.0, 6.021], [-6.021, -4.257, 6.021], [-8.028, -5.676, 6.021], [-10.034, -9.934, 6.021], [-4.014, -5.676, 6.021], [-6.021, -9.934, 6.021], [-8.029, -7.107, 8.023], [-4.016, -1.424, 8.025], [-8.03, -1.424, 8.039], [-4.016, -7.095, 8.04], [-6.018, -8.518, 8.026], [-10.042, -8.516, 8.024], [-6.022, -2.84, 8.025], [-2.01, -2.84, 8.024], [-8.032, -5.66, 10.002], [-4.018, 0.008, 10.016], [-8.033, 0.013, 10.034], [-4.019, -5.672, 10.045], [-2.012, -4.262, 10.039], [-10.04, -9.939, 10.036], [-6.025, -9.937, 10.044], [-6.025, -4.261, 10.04], [-8.033, -7.115, 11.965], [-4.019, -1.442, 11.985], [-8.032, -1.426, 12.029], [-4.019, -7.109, 12.042], [-2.014, -2.869, 12.058], [-10.039, -8.549, 12.055], [-6.026, -8.547, 12.068], [-6.023, -2.87, 12.061], [-8.035, -6.027, 14.416], [-4.02, -0.368, 14.462], [-8.027, -0.306, 14.478], [-4.013, -5.99, 14.51], [-1.993, -4.004, 14.493], [-10.008, -9.685, 14.493], [-6.051, -9.687, 14.512], [-6.04, -4.012, 14.497], [-3.954, -0.142, 18.021], [-3.931, -9.244, 17.967], [-7.954, -6.993, 18.016], [-3.947, -4.734, 17.971], [-7.963, -2.454, 17.933], [-9.302, -4.71, 19.388], [-5.311, -2.45, 19.362], [-1.255, -0.17, 19.381], [-9.32, -9.247, 19.422], [-5.283, -6.984, 19.404], [-2.619, -2.446, 21.563], [-6.645, -0.185, 21.602], [-6.646, -9.258, 21.616], [-2.611, -6.988, 21.616], [-6.659, -4.722, 21.591], [-7.988, -6.987, 23.057], [-3.971, -4.684, 22.972], [-8.013, -2.461, 23.016], [-3.969, -0.194, 23.009], [-3.97, -9.264, 23.014]]}, "structure_relaxed_in_r2scan": {"lattice_angstrom": [[-8.028, 0.0, 0.0], [-4.014, -11.353, 0.0], [-3.976, -4.095, 40.969]], "species": ["Sb", "Sb", "Sb", "Sb", "Sb", "Sb", "Sb", "Sb", "Al", "Al", "Al", "Al", "As", "As", "As", "As", "As", "As", "As", "As", "Al", "Al", "Al", "Al", "Al", "Al", "Al", "Al", "As", "As", "As", "As", "Al", "As", "Al", "As", "Al", "As", "Al", "As", "Al", "As", "Al", "As", "Al", "As", "Al", "As", "Al", "As", "Al", "As", "Al", "As", "Al", "As", "Al", "As", "Al", "As", "Al", "As", "Al", "As", "Al", "As", "Al", "As", "Al", "As", "Al", "As", "Al", "As", "Al", "As", "Al", "As", "Al", "As", "Al", "As", "Al", "As", "Al", "As", "Al", "As", "As", "As", "As", "As", "Al", "Al", "Al", "Al", "Al", "Al", "Al", "Al", "As", "As", "As", "As", "As", "As", "As", "As", "Al", "Al", "Al", "Al", "Sb", "Sb", "Sb", "Sb", "Sb", "Sb", "Sb", "Sb", "Sb", "Sb", "Sb", "Sb", "Sb", "Sb", "Sb", "Sb", "Sb", "Sb", "Sb", "Sb", "Sb", "Sb", "Sb", "Sb", "Sb", "Sb", "Sb", "Sb"], "cartesian_positions_angstrom": [[-5.979, -9.71, -14.53], [-6.025, -4.008, -14.514], [-10.071, -9.693, -14.51], [-1.988, -4.002, -14.519], [-8.022, -6.011, -14.498], [-4.021, -0.299, -14.489], [-4.005, -5.983, -14.43], [-8.015, -0.387, -14.431], [-6.011, -8.561, -12.087], [-10.035, -8.56, -12.071], [-6.019, -2.885, -12.069], [-1.999, -2.881, -12.072], [-8.023, -7.126, -12.024], [-4.01, -1.432, -12.041], [-4.009, -7.11, -11.992], [-8.022, -1.449, -11.959], [-6.02, -9.93, -10.045], [-2.004, -4.261, -10.04], [-10.029, -9.933, -10.036], [-6.018, -4.259, -10.035], [-8.023, -5.672, -10.043], [-4.01, 0.011, -10.045], [-4.012, -5.661, -10.018], [-8.025, 0.019, -10.008], [-6.022, -8.515, -8.031], [-6.018, -2.837, -8.028], [-2.006, -2.839, -8.03], [-10.029, -8.514, -8.028], [-4.011, -1.418, -8.04], [-8.025, -7.092, -8.035], [-4.012, -7.1, -8.028], [-8.026, -1.42, -8.023], [-8.028, -5.676, -6.021], [-10.034, -9.934, -6.021], [-4.014, -5.676, -6.021], [-6.021, -9.934, -6.021], [-4.014, 0.0, -6.021], [-6.021, -4.257, -6.021], [0.0, 0.0, -6.021], [-2.007, -4.257, -6.021], [-6.021, -2.838, -4.014], [-8.028, -7.095, -4.014], [-2.007, -2.838, -4.014], [-4.014, -7.095, -4.014], [-6.021, -8.514, -4.014], [-4.014, -1.419, -4.014], [-10.034, -8.514, -4.014], [-8.028, -1.419, -4.014], [-4.014, 0.0, -2.007], [-6.021, -4.257, -2.007], [0.0, 0.0, -2.007], [-2.007, -4.257, -2.007], [-4.014, -5.676, -2.007], [-6.021, -9.934, -2.007], [-8.028, -5.676, -2.007], [-10.034, -9.934, -2.007], [-6.021, -8.514, 0.0], [-4.014, -1.419, 0.0], [-10.034, -8.514, 0.0], [-8.028, -1.419, 0.0], [-2.007, -2.838, 0.0], [-4.014, -7.095, 0.0], [-6.021, -2.838, 0.0], [-8.028, -7.095, 0.0], [-4.014, -5.676, 2.007], [-6.021, -9.934, 2.007], [-8.028, -5.676, 2.007], [-10.034, -9.934, 2.007], [0.0, 0.0, 2.007], [-2.007, -4.257, 2.007], [-4.014, 0.0, 2.007], [-6.021, -4.257, 2.007], [-2.007, -2.838, 4.014], [-4.014, -7.095, 4.014], [-6.021, -2.838, 4.014], [-8.028, -7.095, 4.014], [-10.034, -8.514, 4.014], [-8.028, -1.419, 4.014], [-6.021, -8.514, 4.014], [-4.014, -1.419, 4.014], [0.0, 0.0, 6.021], [-2.007, -4.257, 6.021], [-4.014, 0.0, 6.021], [-6.021, -4.257, 6.021], [-8.028, -5.676, 6.021], [-10.034, -9.934, 6.021], [-4.014, -5.676, 6.021], [-6.021, -9.934, 6.021], [-8.028, -7.099, 8.026], [-4.014, -1.419, 8.028], [-8.028, -1.419, 8.039], [-4.014, -7.092, 8.04], [-6.018, -8.516, 8.032], [-10.038, -8.515, 8.03], [-6.02, -2.839, 8.031], [-2.009, -2.839, 8.03], [-8.027, -5.66, 10.015], [-4.014, 0.012, 10.025], [-8.028, 0.014, 10.04], [-4.015, -5.67, 10.05], [-2.007, -4.258, 10.042], [-10.036, -9.933, 10.04], [-6.02, -9.931, 10.046], [-6.02, -4.256, 10.044], [-8.028, -7.121, 11.978], [-4.014, -1.448, 11.989], [-8.026, -1.431, 12.03], [-4.012, -7.113, 12.043], [-2.008, -2.881, 12.075], [-10.032, -8.562, 12.077], [-6.022, -8.56, 12.087], [-6.018, -2.884, 12.083], [-8.034, -6.019, 14.424], [-4.013, -0.367, 14.463], [-8.022, -0.295, 14.468], [-4.006, -5.993, 14.509], [-1.992, -4.008, 14.514], [-9.995, -9.69, 14.518], [-6.052, -9.693, 14.534], [-6.032, -4.022, 14.523], [-3.96, -0.143, 17.972], [-3.956, -9.237, 17.952], [-7.974, -6.999, 17.97], [-3.972, -4.745, 17.949], [-7.997, -2.463, 17.91], [-9.312, -4.728, 19.377], [-5.317, -2.448, 19.339], [-1.264, -0.18, 19.37], [-9.324, -9.25, 19.412], [-5.304, -6.993, 19.404], [-2.622, -2.442, 21.554], [-6.64, -0.192, 21.6], [-6.657, -9.274, 21.63], [-2.62, -6.994, 21.628], [-6.657, -4.737, 21.587], [-7.978, -6.996, 23.075], [-3.967, -4.682, 22.986], [-7.997, -2.475, 23.01], [-3.97, -0.212, 23.034], [-3.963, -9.284, 23.03]]}}, {"contact_face": "(10-11)", "contact_strains_percent": [4.6, -1.2], "area_angstrom2": 91.1, "formula": "Al60As58Sb37", "electron_barrier_eV": 0.91, "hole_barrier_eV": 1.08, "interface_energy_J_per_m2": 0.67, "k_mesh": [4, 2, 1], "largest_force_eV_per_angstrom": 0.053, "relaxation_settled": true, "thickest_mixed_layer_angstrom": 0.0, "contact_atoms": 37, "contact_atoms_over_3.6_angstrom_from_the_semiconductors": 21, "structure_from_the_learned_potential": {"lattice_angstrom": [[-8.028, 0.0, 0.0], [-4.014, -11.353, 0.0], [-0.146, 0.545, 44.775]], "species": ["Sb", "Sb", "Sb", "Sb", "Sb", "Sb", "Sb", "Sb", "Sb", "Al", "Al", "Al", "Al", "As", "As", "As", "Al", "Al", "Al", "As", "As", "Al", "As", "As", "As", "As", "As", "As", "Al", "Al", "Al", "Al", "Al", "Al", "Al", "Al", "As", "As", "As", "As", "Al", "As", "Al", "As", "Al", "As", "Al", "As", "Al", "As", "Al", "As", "Al", "As", "Al", "As", "Al", "As", "Al", "As", "Al", "As", "Al", "As", "Al", "As", "Al", "As", "Al", "As", "Al", "As", "Al", "As", "Al", "As", "Al", "As", "Al", "As", "Al", "As", "Al", "As", "Al", "As", "Al", "As", "Al", "As", "Al", "As", "Al", "As", "Al", "As", "As", "As", "As", "As", "Al", "Al", "Al", "Al", "Al", "Al", "Al", "Al", "As", "As", "As", "As", "As", "Al", "As", "Al", "As", "Al", "As", "Al", "As", "As", "Al", "As", "Al", "Al", "Al", "Sb", "Sb", "Sb", "Sb", "Sb", "Sb", "Sb", "Sb", "Sb", "Sb", "Sb", "Sb", "Sb", "Sb", "Sb", "Sb", "Sb", "Sb", "Sb", "Sb", "Sb", "Sb", "Sb", "Sb", "Sb", "Sb", "Sb", "Sb"], "cartesian_positions_angstrom": [[-10.032, -8.665, -16.779], [-4.099, -6.768, -16.559], [-1.992, -3.282, -16.562], [-7.912, -6.788, -16.576], [-3.945, -1.231, -16.555], [-8.058, -1.24, -16.546], [-5.996, -8.89, -16.467], [-6.001, -3.19, -16.464], [-10.027, -9.902, -14.197], [-8.117, -0.123, -14.11], [-3.908, -0.119, -14.114], [-4.008, -5.718, -14.081], [-8.011, -5.719, -14.094], [-1.995, -4.299, -14.044], [-6.011, -9.954, -13.987], [-6.009, -4.269, -14.004], [-2.0, -2.87, -12.04], [-6.015, -2.825, -12.03], [-6.015, -8.509, -12.011], [-8.036, -1.444, -12.05], [-3.993, -1.445, -12.054], [-10.028, -8.439, -12.002], [-4.028, -7.077, -12.038], [-8.001, -7.075, -12.045], [-10.029, -9.938, -10.051], [-2.002, -4.272, -10.03], [-6.016, -9.943, -10.027], [-6.016, -4.245, -10.027], [-8.024, -0.004, -10.044], [-4.007, -0.006, -10.045], [-4.019, -5.667, -10.022], [-8.012, -5.668, -10.025], [-10.031, -8.521, -8.027], [-2.004, -2.837, -8.024], [-6.019, -8.515, -8.018], [-6.018, -2.829, -8.015], [-8.025, -1.417, -8.036], [-4.01, -1.417, -8.036], [-4.011, -7.101, -8.033], [-8.025, -7.1, -8.034], [-8.028, -5.676, -6.021], [-10.034, -9.934, -6.021], [-4.014, -5.676, -6.021], [-6.021, -9.934, -6.021], [-4.014, 0.0, -6.021], [-6.021, -4.257, -6.021], [0.0, 0.0, -6.021], [-2.007, -4.257, -6.021], [-6.021, -2.838, -4.014], [-8.028, -7.095, -4.014], [-2.007, -2.838, -4.014], [-4.014, -7.095, -4.014], [-6.021, -8.514, -4.014], [-4.014, -1.419, -4.014], [-10.034, -8.514, -4.014], [-8.028, -1.419, -4.014], [-4.014, 0.0, -2.007], [-6.021, -4.257, -2.007], [0.0, 0.0, -2.007], [-2.007, -4.257, -2.007], [-4.014, -5.676, -2.007], [-6.021, -9.934, -2.007], [-8.028, -5.676, -2.007], [-10.034, -9.934, -2.007], [-6.021, -8.514, 0.0], [-4.014, -1.419, 0.0], [-10.034, -8.514, 0.0], [-8.028, -1.419, 0.0], [-2.007, -2.838, 0.0], [-4.014, -7.095, 0.0], [-6.021, -2.838, 0.0], [-8.028, -7.095, 0.0], [-4.014, -5.676, 2.007], [-6.021, -9.934, 2.007], [-8.028, -5.676, 2.007], [-10.034, -9.934, 2.007], [0.0, 0.0, 2.007], [-2.007, -4.257, 2.007], [-4.014, 0.0, 2.007], [-6.021, -4.257, 2.007], [-2.007, -2.838, 4.014], [-4.014, -7.095, 4.014], [-6.021, -2.838, 4.014], [-8.028, -7.095, 4.014], [-10.034, -8.514, 4.014], [-8.028, -1.419, 4.014], [-6.021, -8.514, 4.014], [-4.014, -1.419, 4.014], [0.0, 0.0, 6.021], [-2.007, -4.257, 6.021], [-4.014, 0.0, 6.021], [-6.021, -4.257, 6.021], [-8.028, -5.676, 6.021], [-10.034, -9.934, 6.021], [-4.014, -5.676, 6.021], [-6.021, -9.934, 6.021], [-4.015, -1.426, 8.02], [-4.013, -7.096, 8.035], [-8.034, -7.098, 8.039], [-8.032, -1.416, 8.042], [-6.021, -8.502, 8.015], [-10.038, -8.516, 8.026], [-6.027, -2.837, 8.017], [-2.01, -2.847, 8.033], [-3.998, 0.02, 9.997], [-8.032, 0.016, 10.043], [-4.036, -5.7, 10.056], [-8.039, -5.688, 10.05], [-6.036, -4.28, 10.012], [-10.024, -9.923, 10.05], [-6.018, -9.913, 10.026], [-2.025, -4.286, 10.049], [-4.003, -1.427, 11.966], [-6.012, -2.798, 11.952], [-8.04, -1.423, 12.042], [-10.025, -8.466, 12.035], [-4.052, -7.135, 12.081], [-2.004, -2.853, 12.04], [-8.005, -7.047, 12.12], [-6.076, -8.564, 12.077], [-10.141, -9.956, 13.971], [-6.21, -10.109, 14.0], [-4.252, -0.197, 14.064], [-1.945, -4.27, 14.069], [-3.871, -5.79, 14.127], [-0.11, -0.056, 14.085], [-8.013, -5.7, 14.214], [-5.861, -4.082, 14.251], [-4.979, -1.993, 16.047], [-10.012, -8.968, 16.454], [-6.052, -9.02, 16.45], [-4.028, -7.014, 16.534], [-1.986, -3.095, 16.504], [-8.022, -1.094, 16.539], [-8.021, -6.953, 16.58], [-6.173, -4.068, 19.703], [-10.132, -6.318, 19.72], [-6.134, -8.567, 19.834], [-10.148, -10.894, 19.726], [-2.137, -1.797, 19.747], [-3.518, -4.063, 21.125], [-7.49, -6.288, 21.173], [-3.419, -8.595, 21.164], [-7.497, -10.864, 21.162], [-7.487, -1.815, 21.146], [-4.816, -6.326, 23.344], [-8.864, -8.615, 23.367], [-4.808, -10.879, 23.371], [-4.843, -1.808, 23.362], [-8.828, -4.067, 23.36], [-2.168, -6.341, 24.776], [-6.162, -8.584, 24.739], [-10.192, -10.884, 24.819], [-2.164, -1.804, 24.766], [-6.173, -4.071, 24.786]]}, "structure_relaxed_in_r2scan": {"lattice_angstrom": [[-8.028, 0.0, 0.0], [-4.014, -11.353, 0.0], [-0.162, 0.561, 44.748]], "species": ["Sb", "Sb", "Sb", "Sb", "Sb", "Sb", "Sb", "Sb", "Sb", "Al", "Al", "Al", "Al", "As", "As", "As", "Al", "Al", "Al", "As", "As", "Al", "As", "As", "As", "As", "As", "As", "Al", "Al", "Al", "Al", "Al", "Al", "Al", "Al", "As", "As", "As", "As", "Al", "As", "Al", "As", "Al", "As", "Al", "As", "Al", "As", "Al", "As", "Al", "As", "Al", "As", "Al", "As", "Al", "As", "Al", "As", "Al", "As", "Al", "As", "Al", "As", "Al", "As", "Al", "As", "Al", "As", "Al", "As", "Al", "As", "Al", "As", "Al", "As", "Al", "As", "Al", "As", "Al", "As", "Al", "As", "Al", "As", "Al", "As", "Al", "As", "As", "As", "As", "As", "Al", "Al", "Al", "Al", "Al", "Al", "Al", "Al", "As", "As", "As", "As", "As", "Al", "As", "Al", "As", "Al", "As", "Al", "As", "As", "Al", "As", "Al", "Al", "Al", "Sb", "Sb", "Sb", "Sb", "Sb", "Sb", "Sb", "Sb", "Sb", "Sb", "Sb", "Sb", "Sb", "Sb", "Sb", "Sb", "Sb", "Sb", "Sb", "Sb", "Sb", "Sb", "Sb", "Sb", "Sb", "Sb", "Sb", "Sb"], "cartesian_positions_angstrom": [[-10.036, -8.657, -16.764], [-4.114, -6.786, -16.574], [-1.998, -3.308, -16.557], [-7.911, -6.8, -16.591], [-3.937, -1.247, -16.567], [-8.083, -1.252, -16.564], [-6.004, -8.898, -16.462], [-6.009, -3.166, -16.446], [-10.028, -9.912, -14.194], [-8.123, -0.134, -14.129], [-3.902, -0.13, -14.13], [-4.013, -5.733, -14.098], [-8.012, -5.734, -14.11], [-1.999, -4.309, -14.041], [-6.012, -9.957, -13.984], [-6.013, -4.277, -14.004], [-2.001, -2.864, -12.046], [-6.016, -2.824, -12.036], [-6.015, -8.508, -12.016], [-8.034, -1.439, -12.05], [-3.996, -1.439, -12.053], [-10.028, -8.44, -12.004], [-4.028, -7.075, -12.036], [-8.001, -7.073, -12.043], [-10.03, -9.934, -10.049], [-2.003, -4.267, -10.031], [-6.017, -9.937, -10.026], [-6.016, -4.241, -10.026], [-8.026, 0.0, -10.053], [-4.007, -0.001, -10.054], [-4.02, -5.665, -10.03], [-8.013, -5.665, -10.034], [-10.032, -8.519, -8.032], [-2.004, -2.836, -8.03], [-6.019, -8.514, -8.023], [-6.018, -2.828, -8.021], [-8.026, -1.412, -8.035], [-4.011, -1.412, -8.035], [-4.012, -7.096, -8.03], [-8.025, -7.095, -8.031], [-8.028, -5.676, -6.021], [-10.034, -9.934, -6.021], [-4.014, -5.676, -6.021], [-6.021, -9.934, -6.021], [-4.014, 0.0, -6.021], [-6.021, -4.257, -6.021], [0.0, 0.0, -6.021], [-2.007, -4.257, -6.021], [-6.021, -2.838, -4.014], [-8.028, -7.095, -4.014], [-2.007, -2.838, -4.014], [-4.014, -7.095, -4.014], [-6.021, -8.514, -4.014], [-4.014, -1.419, -4.014], [-10.034, -8.514, -4.014], [-8.028, -1.419, -4.014], [-4.014, 0.0, -2.007], [-6.021, -4.257, -2.007], [0.0, 0.0, -2.007], [-2.007, -4.257, -2.007], [-4.014, -5.676, -2.007], [-6.021, -9.934, -2.007], [-8.028, -5.676, -2.007], [-10.034, -9.934, -2.007], [-6.021, -8.514, 0.0], [-4.014, -1.419, 0.0], [-10.034, -8.514, 0.0], [-8.028, -1.419, 0.0], [-2.007, -2.838, 0.0], [-4.014, -7.095, 0.0], [-6.021, -2.838, 0.0], [-8.028, -7.095, 0.0], [-4.014, -5.676, 2.007], [-6.021, -9.934, 2.007], [-8.028, -5.676, 2.007], [-10.034, -9.934, 2.007], [0.0, 0.0, 2.007], [-2.007, -4.257, 2.007], [-4.014, 0.0, 2.007], [-6.021, -4.257, 2.007], [-2.007, -2.838, 4.014], [-4.014, -7.095, 4.014], [-6.021, -2.838, 4.014], [-8.028, -7.095, 4.014], [-10.034, -8.514, 4.014], [-8.028, -1.419, 4.014], [-6.021, -8.514, 4.014], [-4.014, -1.419, 4.014], [0.0, 0.0, 6.021], [-2.007, -4.257, 6.021], [-4.014, 0.0, 6.021], [-6.021, -4.257, 6.021], [-8.028, -5.676, 6.021], [-10.034, -9.934, 6.021], [-4.014, -5.676, 6.021], [-6.021, -9.934, 6.021], [-4.014, -1.42, 8.02], [-4.012, -7.09, 8.034], [-8.032, -7.093, 8.037], [-8.031, -1.41, 8.04], [-6.02, -8.502, 8.021], [-10.037, -8.515, 8.03], [-6.026, -2.833, 8.021], [-2.007, -2.844, 8.038], [-3.999, 0.026, 10.006], [-8.034, 0.019, 10.053], [-4.031, -5.694, 10.064], [-8.034, -5.684, 10.058], [-6.032, -4.275, 10.008], [-10.026, -9.916, 10.051], [-6.018, -9.905, 10.029], [-2.019, -4.279, 10.047], [-3.998, -1.424, 11.965], [-6.008, -2.796, 11.951], [-8.036, -1.417, 12.045], [-10.021, -8.461, 12.045], [-4.047, -7.126, 12.08], [-1.999, -2.85, 12.045], [-8.003, -7.035, 12.122], [-6.072, -8.552, 12.083], [-10.116, -9.963, 13.972], [-6.184, -10.101, 13.997], [-4.218, -0.206, 14.074], [-1.966, -4.272, 14.07], [-3.882, -5.805, 14.148], [-0.087, -0.065, 14.112], [-8.032, -5.705, 14.232], [-5.876, -4.077, 14.254], [-4.968, -2.022, 16.056], [-10.012, -8.984, 16.451], [-6.058, -9.023, 16.458], [-4.027, -7.028, 16.554], [-2.041, -3.107, 16.496], [-8.001, -1.135, 16.564], [-8.024, -6.962, 16.59], [-6.178, -4.065, 19.651], [-10.154, -6.316, 19.688], [-6.143, -8.561, 19.802], [-10.174, -10.919, 19.69], [-2.154, -1.787, 19.712], [-3.535, -4.065, 21.1], [-7.494, -6.271, 21.16], [-3.427, -8.615, 21.134], [-7.51, -10.863, 21.142], [-7.501, -1.824, 21.131], [-4.814, -6.318, 23.335], [-8.86, -8.636, 23.365], [-4.808, -10.877, 23.386], [-4.837, -1.822, 23.384], [-8.806, -4.076, 23.371], [-2.146, -6.352, 24.779], [-6.159, -8.574, 24.75], [-10.177, -10.898, 24.841], [-2.15, -1.811, 24.784], [-6.157, -4.094, 24.821]]}}, {"contact_face": "(10-11)", "contact_strains_percent": [6.7, 0.9], "area_angstrom2": 113.9, "formula": "Al66As65Sb46", "electron_barrier_eV": 0.88, "hole_barrier_eV": 1.12, "interface_energy_J_per_m2": 0.88, "rough_electron_barriers_at_the_semiconductors_upper_and_lower_faces_from_the_field_in_its_middle_eV": [0.81, 0.94], "k_mesh": [4, 2, 1], "largest_force_eV_per_angstrom": 0.058, "relaxation_settled": true, "thickest_mixed_layer_angstrom": 0.2, "contact_atoms": 46, "contact_atoms_over_3.6_angstrom_from_the_semiconductors": 30, "structure_from_the_learned_potential": {"lattice_angstrom": [[-8.028, 5.676, 0.0], [-4.014, -11.353, 0.0], [-2.191, 3.913, 40.183]], "species": ["Sb", "Sb", "Sb", "Sb", "Sb", "Sb", "Sb", "Sb", "Sb", "Sb", "Al", "Sb", "As", "Al", "Al", "As", "Al", "As", "As", "Al", "Al", "As", "As", "As", "Al", "As", "As", "Al", "Al", "As", "Al", "Al", "Al", "Al", "Al", "Al", "Al", "As", "As", "As", "As", "As", "Al", "As", "Al", "As", "Al", "As", "Al", "As", "Al", "As", "Al", "As", "Al", "As", "Al", "As", "Al", "As", "Al", "As", "Al", "As", "Al", "As", "Al", "As", "Al", "As", "Al", "As", "Al", "As", "Al", "As", "Al", "As", "Al", "As", "Al", "As", "Al", "As", "Al", "As", "Al", "As", "Al", "As", "Al", "As", "Al", "As", "Al", "As", "Al", "As", "Al", "As", "Al", "As", "Al", "As", "Al", "As", "Al", "As", "Al", "As", "Al", "As", "As", "As", "As", "As", "As", "Al", "Al", "Al", "Al", "Al", "Al", "Al", "Al", "As", "Al", "As", "As", "Al", "As", "As", "As", "As", "Al", "Al", "As", "As", "Al", "Al", "As", "Al", "Sb", "Sb", "Sb", "Sb", "Sb", "Sb", "Sb", "Sb", "Sb", "Sb", "Sb", "Sb", "Sb", "Sb", "Sb", "Sb", "Sb", "Sb", "Sb", "Sb", "Sb", "Sb", "Sb", "Sb", "Sb", "Sb", "Sb", "Sb", "Sb", "Sb", "Sb", "Sb", "Sb", "Sb", "Sb"], "cartesian_positions_angstrom": [[-1.91, -3.099, -16.351], [-9.704, -2.2, -16.138], [-5.334, 3.76, -15.885], [-6.089, -4.094, -14.553], [-6.145, -9.254, -14.514], [-0.375, -0.181, -14.56], [-4.929, 1.293, -14.41], [-7.85, -0.578, -14.43], [-4.171, -6.174, -14.429], [-10.143, -4.163, -14.09], [-8.075, -5.812, -14.097], [-1.934, -4.468, -13.92], [-4.039, -1.315, -12.286], [-5.856, 2.752, -12.2], [-5.886, -2.912, -12.095], [-7.97, 4.208, -12.157], [-6.044, -8.479, -11.978], [-7.984, -1.566, -11.963], [-8.022, -7.02, -11.974], [-2.084, -2.674, -11.886], [-10.115, -2.772, -11.856], [-4.063, -7.04, -11.869], [-5.99, 1.42, -10.115], [-2.027, 1.346, -10.072], [-4.033, -0.105, -10.152], [-6.022, -4.219, -10.016], [-1.985, -4.225, -9.993], [-8.022, 5.642, -10.09], [-8.001, 0.043, -10.06], [-10.054, -4.275, -9.96], [-8.016, -5.633, -9.974], [-4.019, -5.581, -9.928], [-6.014, 2.816, -8.057], [-6.025, -8.557, -8.053], [-6.012, -2.808, -8.009], [-2.004, -2.81, -7.99], [-10.038, -2.816, -7.99], [-8.028, -1.397, -8.054], [-8.012, 4.254, -8.052], [-4.012, -1.4, -8.046], [-8.02, -7.116, -8.024], [-4.028, -7.108, -8.016], [-4.014, 0.0, -6.021], [-6.021, -4.257, -6.021], [-8.028, -5.676, -6.021], [-6.021, 1.419, -6.021], [0.0, 0.0, -6.021], [-2.007, -4.257, -6.021], [-4.014, -5.676, -6.021], [-6.021, -9.934, -6.021], [-8.028, 0.0, -6.021], [-10.034, -4.257, -6.021], [-6.021, -8.514, -4.014], [-4.014, -1.419, -4.014], [-6.021, -2.838, -4.014], [-8.028, -7.095, -4.014], [-10.034, -2.838, -4.014], [-8.028, 4.257, -4.014], [-2.007, -2.838, -4.014], [-4.014, -7.095, -4.014], [-6.021, 2.838, -4.014], [-8.028, -1.419, -4.014], [-4.014, -5.676, -2.007], [-2.007, 1.419, -2.007], [-4.014, 0.0, -2.007], [-6.021, -4.257, -2.007], [-8.028, 0.0, -2.007], [-10.034, -4.257, -2.007], [0.0, 0.0, -2.007], [-2.007, -4.257, -2.007], [-8.028, -5.676, -2.007], [-6.021, 1.419, -2.007], [-2.007, -2.838, 0.0], [-4.014, -7.095, 0.0], [-6.021, -8.514, 0.0], [-4.014, -1.419, 0.0], [-6.021, 2.838, 0.0], [-8.028, -1.419, 0.0], [-10.034, -2.838, 0.0], [-8.028, 4.257, 0.0], [-6.021, -2.838, 0.0], [-8.028, -7.095, 0.0], [0.0, 0.0, 2.007], [-2.007, -4.257, 2.007], [-4.014, -5.676, 2.007], [-2.007, 1.419, 2.007], [-8.028, -5.676, 2.007], [-6.021, 1.419, 2.007], [-8.028, 0.0, 2.007], [-10.034, -4.257, 2.007], [-4.014, 0.0, 2.007], [-6.021, -4.257, 2.007], [-10.034, -2.838, 4.014], [-8.028, 4.257, 4.014], [-2.007, -2.838, 4.014], [-4.014, -7.095, 4.014], [-6.021, -2.838, 4.014], [-8.028, -7.095, 4.014], [-6.021, 2.838, 4.014], [-8.028, -1.419, 4.014], [-6.021, -8.514, 4.014], [-4.014, -1.419, 4.014], [-8.028, 0.0, 6.021], [-10.034, -4.257, 6.021], [0.0, 0.0, 6.021], [-2.007, -4.257, 6.021], [-4.014, 0.0, 6.021], [-6.021, -4.257, 6.021], [-8.028, -5.676, 6.021], [-6.021, 1.419, 6.021], [-4.014, -5.676, 6.021], [-2.007, 1.419, 6.021], [-4.015, -7.132, 7.977], [-4.016, -1.412, 8.015], [-8.024, -7.116, 8.053], [-8.056, -1.412, 8.062], [-8.009, 4.279, 8.053], [-1.979, -2.793, 7.972], [-6.052, -2.805, 8.007], [-6.035, 2.824, 8.047], [-6.017, -8.537, 8.045], [-10.032, -2.888, 8.059], [-4.06, -5.545, 9.81], [-4.0, 0.044, 9.978], [-8.037, -0.029, 10.106], [-1.99, -4.26, 9.93], [-7.999, -5.7, 10.062], [-6.071, -4.178, 10.05], [-10.051, -4.34, 10.093], [-8.045, 5.533, 10.179], [-6.036, 1.418, 10.101], [-1.942, 1.402, 10.092], [-4.04, -6.928, 11.758], [-4.061, -1.462, 11.908], [-10.1, -2.756, 11.963], [-2.027, -2.854, 11.899], [-7.965, -7.244, 12.052], [-8.126, -1.319, 12.242], [-6.162, -2.772, 12.092], [-6.164, 2.884, 12.091], [-8.14, 4.287, 12.334], [-5.87, -8.645, 12.197], [-3.374, -5.052, 13.506], [-3.38, 0.367, 13.714], [-3.683, -9.338, 13.934], [-7.902, -5.893, 14.338], [-5.791, -3.937, 14.484], [-5.848, 1.552, 14.48], [-7.48, -0.672, 15.062], [-2.818, -7.012, 15.557], [-6.805, -8.174, 15.705], [-2.961, -1.712, 15.65], [-10.942, -5.765, 15.712], [-5.037, -6.711, 17.39], [-9.546, -3.717, 17.396], [-5.246, 3.012, 17.24], [-5.307, -1.387, 17.376], [-1.229, -0.134, 17.422], [-9.063, 0.906, 17.188], [-8.198, -1.077, 19.03], [-4.186, -3.695, 18.813], [-3.961, -8.913, 18.948], [-8.235, 3.294, 18.933], [-8.252, -5.802, 18.95], [-4.244, 0.851, 18.893], [-6.842, -8.354, 20.984], [-10.429, -5.796, 20.793], [-6.494, 0.896, 20.764], [-6.425, -4.036, 20.612], [-2.598, -2.248, 20.794], [-2.592, -6.913, 20.9], [-9.416, -3.496, 22.402], [-5.333, -6.185, 22.179], [-1.584, 0.798, 22.454], [-1.545, -4.453, 22.388], [-5.365, 3.369, 22.399], [-5.444, -1.279, 22.372]]}, "structure_relaxed_in_r2scan": {"lattice_angstrom": [[-8.028, 5.676, 0.0], [-4.014, -11.353, 0.0], [-2.148, 3.988, 40.222]], "species": ["Sb", "Sb", "Sb", "Sb", "Sb", "Sb", "Sb", "Sb", "Sb", "Sb", "Al", "Sb", "As", "Al", "Al", "As", "Al", "As", "As", "Al", "Al", "As", "As", "As", "Al", "As", "As", "Al", "Al", "As", "Al", "Al", "Al", "Al", "Al", "Al", "Al", "As", "As", "As", "As", "As", "Al", "As", "Al", "As", "Al", "As", "Al", "As", "Al", "As", "Al", "As", "Al", "As", "Al", "As", "Al", "As", "Al", "As", "Al", "As", "Al", "As", "Al", "As", "Al", "As", "Al", "As", "Al", "As", "Al", "As", "Al", "As", "Al", "As", "Al", "As", "Al", "As", "Al", "As", "Al", "As", "Al", "As", "Al", "As", "Al", "As", "Al", "As", "Al", "As", "Al", "As", "Al", "As", "Al", "As", "Al", "As", "Al", "As", "Al", "As", "Al", "As", "As", "As", "As", "As", "As", "Al", "Al", "Al", "Al", "Al", "Al", "Al", "Al", "As", "Al", "As", "As", "Al", "As", "As", "As", "As", "Al", "Al", "As", "As", "Al", "Al", "As", "Al", "Sb", "Sb", "Sb", "Sb", "Sb", "Sb", "Sb", "Sb", "Sb", "Sb", "Sb", "Sb", "Sb", "Sb", "Sb", "Sb", "Sb", "Sb", "Sb", "Sb", "Sb", "Sb", "Sb", "Sb", "Sb", "Sb", "Sb", "Sb", "Sb", "Sb", "Sb", "Sb", "Sb", "Sb", "Sb"], "cartesian_positions_angstrom": [[-1.935, -3.154, -16.395], [-9.712, -2.212, -16.097], [-5.369, 3.755, -15.883], [-6.128, -4.046, -14.539], [-6.138, -9.297, -14.517], [-0.347, -0.216, -14.561], [-4.926, 1.279, -14.426], [-7.864, -0.584, -14.374], [-4.228, -6.152, -14.509], [-10.144, -4.175, -14.074], [-8.07, -5.814, -14.104], [-1.98, -4.495, -13.935], [-4.037, -1.309, -12.275], [-5.844, 2.738, -12.206], [-5.888, -2.908, -12.071], [-7.961, 4.191, -12.157], [-6.032, -8.471, -11.991], [-7.981, -1.566, -11.919], [-8.018, -7.025, -11.973], [-2.088, -2.692, -11.911], [-10.118, -2.755, -11.851], [-4.061, -7.017, -11.91], [-5.986, 1.428, -10.102], [-2.024, 1.356, -10.069], [-4.029, -0.099, -10.151], [-6.019, -4.224, -9.999], [-1.986, -4.221, -9.995], [-8.025, 5.64, -10.096], [-7.999, 0.051, -10.044], [-10.06, -4.274, -9.961], [-8.018, -5.631, -9.988], [-4.016, -5.592, -9.947], [-6.012, 2.823, -8.059], [-6.019, -8.551, -8.058], [-6.011, -2.807, -8.01], [-2.004, -2.811, -7.998], [-10.039, -2.816, -7.998], [-8.028, -1.399, -8.041], [-8.014, 4.257, -8.049], [-4.011, -1.396, -8.04], [-8.018, -7.11, -8.025], [-4.025, -7.102, -8.014], [-4.014, 0.0, -6.021], [-6.021, -4.257, -6.021], [-8.028, -5.676, -6.021], [-6.021, 1.419, -6.021], [0.0, 0.0, -6.021], [-2.007, -4.257, -6.021], [-4.014, -5.676, -6.021], [-6.021, -9.934, -6.021], [-8.028, 0.0, -6.021], [-10.034, -4.257, -6.021], [-6.021, -8.514, -4.014], [-4.014, -1.419, -4.014], [-6.021, -2.838, -4.014], [-8.028, -7.095, -4.014], [-10.034, -2.838, -4.014], [-8.028, 4.257, -4.014], [-2.007, -2.838, -4.014], [-4.014, -7.095, -4.014], [-6.021, 2.838, -4.014], [-8.028, -1.419, -4.014], [-4.014, -5.676, -2.007], [-2.007, 1.419, -2.007], [-4.014, 0.0, -2.007], [-6.021, -4.257, -2.007], [-8.028, 0.0, -2.007], [-10.034, -4.257, -2.007], [0.0, 0.0, -2.007], [-2.007, -4.257, -2.007], [-8.028, -5.676, -2.007], [-6.021, 1.419, -2.007], [-2.007, -2.838, 0.0], [-4.014, -7.095, 0.0], [-6.021, -8.514, 0.0], [-4.014, -1.419, 0.0], [-6.021, 2.838, 0.0], [-8.028, -1.419, 0.0], [-10.034, -2.838, 0.0], [-8.028, 4.257, 0.0], [-6.021, -2.838, 0.0], [-8.028, -7.095, 0.0], [0.0, 0.0, 2.007], [-2.007, -4.257, 2.007], [-4.014, -5.676, 2.007], [-2.007, 1.419, 2.007], [-8.028, -5.676, 2.007], [-6.021, 1.419, 2.007], [-8.028, 0.0, 2.007], [-10.034, -4.257, 2.007], [-4.014, 0.0, 2.007], [-6.021, -4.257, 2.007], [-10.034, -2.838, 4.014], [-8.028, 4.257, 4.014], [-2.007, -2.838, 4.014], [-4.014, -7.095, 4.014], [-6.021, -2.838, 4.014], [-8.028, -7.095, 4.014], [-6.021, 2.838, 4.014], [-8.028, -1.419, 4.014], [-6.021, -8.514, 4.014], [-4.014, -1.419, 4.014], [-8.028, 0.0, 6.021], [-10.034, -4.257, 6.021], [0.0, 0.0, 6.021], [-2.007, -4.257, 6.021], [-4.014, 0.0, 6.021], [-6.021, -4.257, 6.021], [-8.028, -5.676, 6.021], [-6.021, 1.419, 6.021], [-4.014, -5.676, 6.021], [-2.007, 1.419, 6.021], [-4.016, -7.133, 7.973], [-4.019, -1.42, 8.002], [-8.028, -7.112, 8.049], [-8.063, -1.421, 8.034], [-8.011, 4.276, 8.04], [-1.98, -2.796, 7.973], [-6.06, -2.811, 8.014], [-6.036, 2.821, 8.045], [-6.02, -8.534, 8.048], [-10.034, -2.895, 8.066], [-4.066, -5.541, 9.81], [-3.996, 0.039, 9.97], [-8.04, -0.073, 10.095], [-1.987, -4.28, 9.905], [-8.005, -5.71, 10.076], [-6.079, -4.18, 10.048], [-10.065, -4.353, 10.089], [-8.052, 5.514, 10.179], [-6.044, 1.394, 10.058], [-1.939, 1.401, 10.082], [-4.042, -6.918, 11.767], [-4.052, -1.459, 11.9], [-10.089, -2.736, 11.939], [-2.024, -2.85, 11.854], [-7.97, -7.288, 12.04], [-8.132, -1.307, 12.228], [-6.168, -2.757, 12.09], [-6.165, 2.809, 12.076], [-8.128, 4.246, 12.314], [-5.865, -8.662, 12.202], [-3.313, -5.058, 13.51], [-3.384, 0.382, 13.7], [-3.673, -9.312, 13.937], [-7.92, -5.879, 14.306], [-5.751, -3.974, 14.462], [-5.832, 1.564, 14.491], [-7.333, -0.71, 15.257], [-2.805, -7.002, 15.616], [-6.869, -8.133, 15.774], [-2.959, -1.652, 15.681], [-10.981, -5.776, 15.672], [-5.011, -6.718, 17.428], [-9.509, -3.801, 17.349], [-5.241, 3.168, 17.414], [-5.248, -1.247, 17.419], [-1.238, -0.078, 17.456], [-8.997, 0.839, 17.202], [-8.163, -1.087, 19.121], [-4.226, -3.629, 18.828], [-3.855, -8.899, 18.977], [-8.279, 3.378, 19.004], [-8.286, -5.84, 19.039], [-4.2, 1.008, 19.007], [-6.888, -8.308, 21.115], [-10.48, -5.832, 20.844], [-6.501, 0.848, 20.815], [-6.383, -3.943, 20.675], [-2.613, -2.18, 20.808], [-2.55, -6.855, 20.936], [-9.424, -3.438, 22.451], [-5.3, -6.09, 22.223], [-1.604, 0.783, 22.481], [-1.53, -4.347, 22.438], [-5.465, 3.347, 22.491], [-5.494, -1.354, 22.454]]}}], "notes_on_the_results": {"notes": ["the search could add or remove atoms at the chemical potentials given, as if from a reservoir, and the interface energy includes what that gained; had the two crystals been their only source, with pure elements left over, the same cells would give 0.69 J/m², or less if those elements reacted in turn"]}, "run_times": ["structure search with the learned potential PET-MAD, 7 runs (140 to 210 atoms): 459 to 710 s each on 16 vCPUs (AMD EPYC, Intel Xeon).", "r²SCAN relaxation in our DFT code, 4 runs (140 to 177 atoms): 126 to 391 s each on 16 vCPUs (AMD EPYC, Intel Xeon).", "r²SCAN single point in our DFT code (141 atoms): 766 s on 16 vCPUs (Intel Xeon).", "r²SCAN single point in our DFT code, 2 runs (140 to 155 atoms): 144 to 451 s each on 16 vCPUs (Intel Xeon).", "r²SCAN single point in our DFT code (177 atoms): 131 s on 60 vCPUs (AMD EPYC)."]}